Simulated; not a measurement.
{"formula": "Ba2Sc2Sb2S", "space_group": "I4/mmm", "property": "plasma frequency and Fermi velocity", "method": {"name": "r²SCAN+rVV10", "program": "The DFT code and BoltzTraP2 26.3.1", "known_error": "In our tests on 28 metals, its plasma frequencies missed the measured ones by 13% in the median and were mostly too high, most of all in the magnets Fe and FeSn, at 1.7 and 2.6 times the measured."}, "notes": ["BoltzTraP2 interpolated the bands from 638 irreducible k-points. The sums over the Fermi surface are at 300 K, without spin–orbit coupling. The plasma frequency is Drude's, unscreened. All electrons are taken to have one mean free path λ, which isn't calculated. Correlations that make electrons heavier are left out.", "These are the figures of the magnetic order that is given, and can change much with that order."], "caution": "The crystal's structure or ground state is in some doubt; see the notes after the results.", "structure": {"cell": {"a": 4.903, "c": 17.602}, "sites": [["Ba", "4e", 0, 0, 0.1748], ["Sc", "4c", 0, 0.5, 0], ["Sb", "4e", 0, 0, 0.3846], ["S", "2a", 0, 0, 0]], "relaxed_in": "r²SCAN+rVV10", "starting_structure": "a calculated one from the Alexandria database"}, "values": {"plasma_frequency_eV": 2.11, "rms_fermi_velocity_1e5_m_per_s": 2.34, "resistivity_times_mean_free_path_1e-16_ohm_m2": 29.6, "lowest_plasma_frequency_eV": 1.49, "highest_plasma_frequency_eV": 2.36, "resistivity_times_mean_free_path_along_best_axis_1e-16_ohm_m2": 24.4, "resistivity_times_mean_free_path_along_worst_axis_1e-16_ohm_m2": 51.4, "spin_polarisation_of_current_percent": 12}, "ground_state": {"method": "r²SCAN+rVV10", "program": "dft", "energy_above_hull_meV_per_atom": 49, "magnetic_order": "ferromagnetic", "kind_of_order_is_decided_in_this_method": false}, "notes_on_the_results": {"notes": ["The plasma frequency is 2.36 eV in the ab plane and 1.49 along c, with a root mean square of 2.11.", "The resistivity times λ is 24.4 × 10⁻¹⁶ Ω m² in the ab plane and 51.4 along c, with a harmonic mean of 29.6.", "The mean plasma frequency is 1.58 eV for the majority spin and 1.40 eV for the minority spin, which add in squares. In these sums the two spins have 0.69 and 0.26 states per eV and atom, with root-mean-square velocities of 2.06 and 2.97 × 10⁵ m/s. With one relaxation time, the current's spin polarisation is 12%, in favour of the majority spin.", "The remaining notes are on the crystal's structure and ground state.", "The magnetic order is undecided, since the lowest states are too close to rank with confidence. DFT often gives a metal weak moments that the real one lacks, so this one's may not be real."]}, "run_times": {"this_property": ["r²SCAN+rVV10 single point with band energies, 7 runs (7 atoms, 392 k-points, spin-polarised): from 12 s (bands at 46 k-points) to 35 s (bands at 638 k-points) on 16 vCPUs (AMD EPYC), summing to 2.5 min.", "BoltzTraP2, band interpolation and Boltzmann transport, 4 runs (7 atoms, 10 bands): from 4 s (46 irreducible k-points) to 7 s (638 irreducible k-points) on 4 vCPUs (AMD EPYC), summing to 20 s.", "Together these used 42 vCPU-minutes."]}}